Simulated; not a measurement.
{"formula": "Cu2MgSiSeS3", "space_group": "Cm", "property": "self-trapping of a carrier as a small polaron", "of": {"carrier": "electron"}, "method": {"name": "r²SCAN supercell at one k-point, searched from several distortions in PBEsol, with the carrier's self-interaction avoided by taking its energy from an orbital of the distorted, neutral cell and its forces from a run with a twentieth of it, and corrected for the cell's size", "program": "VASP 6.6.1, with our DFT code for the permittivities, and pydefect 0.10.1 for the correction", "known_error": "In 34 cases in oxides and halides, of which only three were free holes, it agreed with measurement on whether a carrier traps itself."}, "notes": ["A starting distortion around a single atom was calculated for Si and Cu, and for no other element.", "The remaining notes are on the crystal's structure and ground state.", "r²SCAN puts Cu's and Ag's filled d levels too high, so such a compound's gap is typically 0.6 to 1.1 eV too narrow, and can close."], "values": {"trapping_energy_eV": 0.0}, "structure": {"cell": {"a": 7.73, "b": 7.718, "c": 6.441, "beta": 126.28}, "sites": [["Cu", "4b", 0, 0.236, 0], ["Mg", "2a", 0.4921, 0, 0.4727], ["Si", "2a", 0.9837, 0, 0.4826], ["Se", "2a", 0.3494, 0, 0.746], ["S", "2a", 0.8867, 0, 0.7336], ["S", "4b", 0.3639, 0.2769, 0.234]], "relaxed_in": "r²SCAN", "starting_structure": "a calculated one from the Open Quantum Materials Database"}, "ground_state": {"method": "r²SCAN", "program": "our DFT code", "energy_above_hull_meV_per_atom": 15, "magnetic_order": "none"}, "notes_on_the_results": {"notes": ["The supercell has 48 atoms, and its images lie 10.1 Å apart. In that cell, at one mean-value k-point, away from Γ, VASP relaxed two starting distortions with PBEsol, and then with r²SCAN the lowest that stayed localised and the likeliest that didn't. In r²SCAN, at that k-point, the undistorted cell's lowest empty orbital is 34% on S, 27% on Si, 23% on Cu, 10% on Mg and 5% on Se, counting only what lies within spheres about the atoms, which would miss much of it if it is s-like. The electron's level is the energy of the lowest empty orbital of the distorted, neutral cell.", "A localised electron is only metastable, and costs 0.28 eV more than a free one at the conduction-band bottom. So the trapping energy is given as 0. Its level lies 0.69 eV below that edge, and the distortion costs 0.97 eV.", "23% of its orbital is on one Si, with 40% in all on three S nearby. The Si's 3 bonds to S, of 2.15 Å, lengthen by 0.10 Å, and its bond to Se, of 2.28 Å, lengthens by 0.12 Å. The Si moves 0.32 Å relative to those neighbours.", "These energies already include pydefect's correction for the cell's small size, mostly for the ions' polarisation beyond it. It lowers the electron's energy by 0.07 eV and deepens its level by 0.15 eV, but those parts depend on the supercell, and only the totals belong to the crystal. The correction uses a high-frequency permittivity of 6.1 to 6.7 by axis, and a static permittivity of 8.4 to 8.6 by axis."]}, "run_times": {"this_property": ["Our DFT code, r²SCAN single point (8 atoms, 60 k-points): 10 s on 4 vCPUs (AMD EPYC).", "Our DFT code, r²SCAN DFPT Γ-point phonons, permittivity and Born charges with their ground state (8 atoms, 100 k-points, further k-points of its own for the field's response): 38 s on 16 vCPUs (AMD EPYC).", "pydefect, finite-size charge corrections, 2 runs: 3 s each on 4 vCPUs (AMD EPYC)."]}}